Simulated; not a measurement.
{"formula": "Hg3ZnS4", "space_group": "P-43m", "property": "point defect", "of": {"defect": "Al on Zn's site"}, "method": {"name": "HSE06 supercell at one k-point, with the atoms held where r²SCAN+rVV10 left them after a search in PBEsol, and corrected for its size", "program": "VASP 6.6.1, with our DFT code for the band gap and the permittivities, and pydefect 0.10.1 for the correction", "known_error": "Twenty donors' levels were 0.13 eV from measured ones on average, but the eight deeper than 0.1 eV were 0.3 off and the worst 1.2."}, "notes": ["Charges from +1 to −1 were calculated, in a supercell of 48 atoms whose images lie 10.0 Å apart. There, at one mean-value k-point, away from Γ, VASP relaxed nine defect structures with PBEsol, and then, with r²SCAN+rVV10, the best at each charge that the defect held. A relaxation stops, often at its first step in the second functional, once it is predicted to gain under 4 meV more in the first or 8 meV in the second, and that gain is counted. One that runs out of steps may have up to 50 meV left. The size correction (after Kumagai and Oba) uses a static permittivity of 18.5, from our DFT code's perturbation theory with r²SCAN. That functional gives this crystal a direct gap of only 0.44 eV, so the permittivity is a rough one, from a coarse k-mesh that avoids the points of high symmetry.", "Only the nearest neighbours are listed, so longer bonds may be left out.", "A shallow level's depth isn't the hybrid's own, since the model takes its mass and permittivity from the study in r²SCAN."], "caution": "Some of these results are doubtful; see the notes after them.", "values": {"host_band_gap_eV": 1.04, "stable_charges": [1, 0], "transition_levels": [{"charges": "+1/0", "above_valence_band_eV": 1.04, "below_conduction_band_eV": 0.0, "kind": "shallow donor"}]}, "structure": {"cell": {"a": 5.757}, "sites": [["Hg", "3c", 0, 0.5, 0.5], ["Zn", "1a", 0, 0, 0], ["S", "4e", 0.2343, 0.2343, 0.2343]], "relaxed_in": "r²SCAN+rVV10", "starting_structure": "a calculated one from the Alexandria database"}, "ground_state": {"method": "r²SCAN+rVV10", "program": "our DFT code", "energy_above_hull_meV_per_atom": 42, "magnetic_order": "none"}, "notes_on_the_results": {"notes": ["VASP then ran HSE06 on two of the defect's structures and on the perfect cell, with the atoms held. Those are the states that were stable in r²SCAN or might become so, and the hybrid hasn't tested any other charge. The valence-band top is the perfect cell's highest level, moved by r²SCAN's step from its k-point to the true top, and the gap of 1.0 eV is HSE06's by our DFT code. These values leave out spin–orbit coupling, which narrows the ground state's gap by 0.04 eV.", "As the Fermi level rises through the gap, the defect's charge goes from +1 to 0. (+1/0) is shallow: no deeper state of its electron was found, and a hydrogen-like model with a calculated band mass of 0.085 free-electron masses binds it by under 0.01 eV. No negative state was found to be stable in the gap.", "Counting from the valence-band top, the study from r²SCAN+rVV10's energies, in the same gap, has (+1/0) shallow, under 0.01 eV from the conduction-band bottom by a hydrogen-like model.", "At a charge of +1, it has 4 S at 2.29 Å, where Zn had 4 S at 2.34 Å.", "At a charge of −1 the extra electrons spread widely from each of the search's usual starting structures that settled in PBEsol, whose conduction band lies too low. So three distorted starting structures were relaxed again at a k-point where that band lies 0.30 eV higher. None gave a settled structure with those electrons localised in the gap. A DX centre isn't ruled out.", "The remaining notes are on the crystal's structure and ground state.", "In r²SCAN+rVV10, a gap as narrow as this crystal's is often half the real one, or less."]}, "run_times": {"this_property": ["Our DFT code, r²SCAN single point, 2 runs (8 atoms): 4 s (54 k-points) and 6 s (256 k-points) on 4 vCPUs (AMD EPYC).", "Our DFT code, r²SCAN single point with band energies, 3 runs (8 atoms): from 5 s (128 k-points, bands at 2 k-points) to 12 s (128 k-points, bands at 48 k-points) on 4 vCPUs (AMD EPYC), summing to 25 s.", "Our DFT code, HSE06 single point with band energies (8 atoms, 5×5×5 k-mesh, bands at 2 k-points): 45 s on 16 vCPUs (AMD EPYC).", "Our DFT code, r²SCAN DFPT permittivity and Born charges with their ground state (8 atoms, 54 k-points): 1.7 min on 4 vCPUs (AMD EPYC).", "Our DFT code, r²SCAN DFPT Γ-point phonons with their ground state (8 atoms, 54 k-points): 9.4 min on 4 vCPUs (AMD EPYC).", "pydefect, finite-size charge corrections, 10 runs: 1 to 2 s each on 4 vCPUs (AMD EPYC), summing to 19 s.", "Its runs, timed or not, include those on the perfect crystal, and the semilocal search for the defect's structures."]}}